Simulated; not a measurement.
{"formula": "CrTa2O5N", "space_group": "P1", "property": "magnetic ordering temperature, exchange couplings and magnons", "method": {"name": "r²SCAN+U (U = 1 eV on Cr) fit to collinear orders' energies, with a classical Monte Carlo", "program": "The DFT code and UppASD 6.0.2", "known_error": "On oxides and fluorides with a U it was mostly too low, and came within a quarter of the measured ordering temperature for 7 of 9 in our first test but only 1 of 11 in a second, where it gave 0.1 to 2 times the measured one, and it was far too high for a ferromagnetic iodide."}, "notes": ["These values belong to the calculated collinear order, which may well not be the real one, and another order would have others.", "The couplings are from the energies of collinear orders, with the relaxed crystal held. 27 runs were made, in cells of up to 36 atoms. The k-meshes have 24 to 50 points.", "The model leaves out anisotropy, which can hold a collinear order against a small gain.", "The Curie–Weiss temperature is much rougher than an ordering temperature, and can have the wrong sign where couplings compete.", "A coupling's neighbours are the number of such pairs that an atom of its first site has, on average.", "With the same couplings, quantum spins S would have mean-field and Curie–Weiss temperatures (S + 1)/S times as large as these classical ones.", "With a U the couplings and magnons may still be too strong. Classical spins order too low, which can hide that in the temperature.", "An element's sites are numbered as they come in the structure.", "The values leave out spin–orbit coupling.", "The remaining notes are on the crystal's structure and ground state.", "In our tests on oxides, the gap in r²SCAN with a U missed measured ones by 0.5 eV on average, and was about as often too wide as too narrow.", "r²SCAN+U can choose the wrong magnetic order, or give one to a crystal that really has none."], "caution": "Some of these results are doubtful; see the notes after them.", "structure": {"cell": {"a": 4.701, "b": 4.701, "c": 9.16, "alpha": 89.79, "beta": 89.93, "gamma": 89.72}, "sites": [["Cr", "1a", 0, 0, 0], ["Cr", "1a", 0.4988, 0.5019, 0.499], ["Ta", "1a", 0.0003, 0.99, 0.337], ["Ta", "1a", 0.0157, 0.0013, 0.6788], ["Ta", "1a", 0.504, 0.4741, 0.8358], ["Ta", "1a", 0.5088, 0.4871, 0.1606], ["O", "1a", 0.1923, 0.1965, 0.4982], ["O", "1a", 0.1949, 0.1954, 0.172], ["O", "1a", 0.2998, 0.6983, 0.335], ["O", "1a", 0.3068, 0.7001, 0.6635], ["O", "1a", 0.3089, 0.6955, 0.0016], ["O", "1a", 0.6945, 0.3039, 0.3333], ["O", "1a", 0.6986, 0.3063, 0.6637], ["O", "1a", 0.7991, 0.8036, 0.4955], ["O", "1a", 0.802, 0.8029, 0.1735], ["O", "1a", 0.8043, 0.8049, 0.8299], ["N", "1a", 0.1966, 0.198, 0.833], ["N", "1a", 0.6996, 0.3025, 0.0027]], "relaxed_in": "r²SCAN+U (U = 1 eV on Cr)", "starting_structure": "a calculated one from the Alexandria database"}, "values": {"neel_temperature_K": null, "mean_field_temperature_K": null, "curie_weiss_temperature_K": -17, "model_keeps_the_order": false, "magnon_bandwidth_meV": null, "mean_spins_with_what_they_induce_μB": {"Cr1": 3.0, "Cr2": 3.0}, "chief_couplings": [{"pair": "Cr1–Cr1", "distance_Å": 4.7, "neighbours": 2, "spins": "parallel", "J_meV": 0.64}, {"pair": "Cr1–Cr1", "distance_Å": 4.7, "neighbours": 2, "spins": "opposed", "J_meV": 0.25}, {"pair": "Cr1–Cr1", "distance_Å": 6.63, "neighbours": 2, "spins": "opposed", "J_meV": -1.89}, {"pair": "Cr1–Cr1", "distance_Å": 9.16, "neighbours": 2, "spins": "opposed", "J_meV": -0.02}, {"pair": "Cr2–Cr2", "distance_Å": 4.7, "neighbours": 2, "spins": "parallel", "J_meV": 0.09}, {"pair": "Cr2–Cr2", "distance_Å": 4.7, "neighbours": 2, "spins": "opposed", "J_meV": 0.08}, {"pair": "Cr2–Cr2", "distance_Å": 6.63, "neighbours": 2, "spins": "opposed", "J_meV": -0.88}, {"pair": "Cr1–Cr2", "distance_Å": 5.66, "neighbours": 1, "spins": "parallel", "J_meV": -0.55}, {"pair": "Cr1–Cr2", "distance_Å": 5.66, "neighbours": 1, "spins": "opposed", "J_meV": -0.43}, {"pair": "Cr1–Cr2", "distance_Å": 5.66, "neighbours": 1, "spins": "opposed", "J_meV": -0.42}, {"pair": "Cr1–Cr2", "distance_Å": 5.66, "neighbours": 1, "spins": "parallel", "J_meV": -0.4}, {"pair": "Cr1–Cr2", "distance_Å": 5.66, "neighbours": 1, "spins": "opposed", "J_meV": -0.38}, {"pair": "Cr1–Cr2", "distance_Å": 5.66, "neighbours": 1, "spins": "opposed", "J_meV": -0.21}, {"pair": "Cr1–Cr2", "distance_Å": 5.66, "neighbours": 1, "spins": "parallel", "J_meV": -0.2}, {"pair": "Cr1–Cr2", "distance_Å": 5.66, "neighbours": 1, "spins": "parallel", "J_meV": -0.18}]}, "ground_state": {"method": "r²SCAN+U", "program": "dft", "energy_above_hull_meV_per_atom": 45, "magnetic_order": "antiferromagnetic"}, "notes_on_the_results": {"notes": ["They are fitted to E = −Σ J e·e over pairs of unit vectors, so a positive J favours parallel spins. There are 16 couplings, out to 9.2 Å, which take in those of longer bonds. Of the couplings, 1 is too small to tell from none, and taken as none. The fit has no separate term for 18 bonds within that reach, the shortest at 6.66 Å, so their couplings are either missing or taken in by others. The fit misses the energies by 0.01 meV per spin, where those energies span 3.9 meV per spin.", "All of one atom's couplings add up to: Cr1 +4.69, Cr2 +1.88 meV. In such a sum each counts as positive where it favours this order. In the model, parallel spins lie 3.9 meV per spin above this order, with the structure held.", "Cooled in UppASD, the model ends in a spiral or canted state, 0.45 meV per spin below this order. That gain is 21.4% of the cooled state's energy. In that state the Cr1–Cr2 pairs at 5.66 Å that are parallel in this order have a mean cosine of −0.60, and the Cr1–Cr2 pairs at 5.66 Å that are opposed in this order have a mean cosine of −0.60.", "In a classical Monte Carlo (UppASD) the cooled state orders at 9.1 K, against 18 K in mean field. Since that state isn't the collinear order that was calculated, neither of its temperatures is given as a value."]}, "run_times": {"this_property": ["r²SCAN+U single point, 27 runs (spin-polarised): from 12 s (36 atoms, 24 k-points) to 75 s (36 atoms, 36 k-points) on 16 vCPUs, summing to 15 min.", "UppASD, classical Heisenberg Monte Carlo temperature scan with the model's ground state (4 spins and 30 couplings per cell, supercells of some thousands of spins): 18 s on 16 vCPUs (Intel Xeon).", "Together these used 4.1 vCPU-hours."]}}